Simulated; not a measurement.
{"formula": "C14H12Cl3N5Os", "space_group": "C2/c", "property": "electric field gradients and quadrupole couplings", "method": {"name": "r²SCAN+rVV10", "program": "dft", "known_error": "These runs use's own PAW data, which differ from the ground state's."}, "notes": ["The gradients are for atoms at rest. Vzz is the tensor's principal value of largest size. A coupling is the size of eQVzz/h, for the isotope's tabulated quadrupole moment Q (Stone, IAEA, INDC(NDS)-0833, 2021). A site's number counts its element's sites in the structure's order.", "Spin–orbit coupling is left out, which can move the gradients at and beside Os. In our tests it moved some heavy elements' by next to nothing, and Bi's in Bi₂Se₃ by over half.", "We haven't compared a gradient at Os with measurement, so the known error doesn't cover it.", "Our tests had no ²H, and no ¹⁴N in a molecule. Where water or a CH₃, NH₃ or NH₄ group turns, a measured coupling is an average, and can be far smaller."], "caution": "Some of these results are doubtful; see the notes after them.", "values": {"sites": {"Os": {"Vzz_1e21_V_per_m2": 37.6, "asymmetry": 0.72, "Vzz_axis": "along b (towards a neighbouring N)", "isotope": "189Os", "quadrupole_coupling_size_MHz": 783, "highest_NQR_line_MHz": 424}, "C1": {"Vzz_1e21_V_per_m2": 2.91, "asymmetry": 0.14}, "C2": {"Vzz_1e21_V_per_m2": 3.04, "asymmetry": 0.31}, "C3": {"Vzz_1e21_V_per_m2": 3.44, "asymmetry": 0.09}, "C4": {"Vzz_1e21_V_per_m2": -2.56, "asymmetry": 0.6}, "C5": {"Vzz_1e21_V_per_m2": -2.87, "asymmetry": 0.41}, "C6": {"Vzz_1e21_V_per_m2": 1.95, "asymmetry": 0.5}, "C7": {"Vzz_1e21_V_per_m2": 2.55, "asymmetry": 0.49}, "N1": {"Vzz_1e21_V_per_m2": -10.4, "asymmetry": 0.07, "isotope": "14N", "quadrupole_coupling_size_MHz": 5.13, "highest_NQR_line_MHz": 3.94}, "N2": {"Vzz_1e21_V_per_m2": 6.48, "asymmetry": 0.1, "isotope": "14N", "quadrupole_coupling_size_MHz": 3.2, "highest_NQR_line_MHz": 2.48}, "N3": {"Vzz_1e21_V_per_m2": -7.98, "asymmetry": 0.91, "isotope": "14N", "quadrupole_coupling_size_MHz": 3.95, "highest_NQR_line_MHz": 3.85}, "H1": {"Vzz_1e21_V_per_m2": 2.76, "asymmetry": 0.07, "isotope": "2H", "quadrupole_coupling_size_MHz": 0.191, "highest_NQR_line_MHz": 0.147}, "H2": {"Vzz_1e21_V_per_m2": 3.05, "asymmetry": 0.19, "isotope": "2H", "quadrupole_coupling_size_MHz": 0.211, "highest_NQR_line_MHz": 0.168}, "H3": {"Vzz_1e21_V_per_m2": 2.73, "asymmetry": 0.06, "isotope": "2H", "quadrupole_coupling_size_MHz": 0.189, "highest_NQR_line_MHz": 0.145}, "H4": {"Vzz_1e21_V_per_m2": 2.73, "asymmetry": 0.06, "isotope": "2H", "quadrupole_coupling_size_MHz": 0.189, "highest_NQR_line_MHz": 0.144}, "H5": {"Vzz_1e21_V_per_m2": 2.8, "asymmetry": 0.07, "isotope": "2H", "quadrupole_coupling_size_MHz": 0.193, "highest_NQR_line_MHz": 0.148}, "H6": {"Vzz_1e21_V_per_m2": 2.77, "asymmetry": 0.08, "isotope": "2H", "quadrupole_coupling_size_MHz": 0.192, "highest_NQR_line_MHz": 0.148}, "Cl1": {"Vzz_1e21_V_per_m2": 8.13, "asymmetry": 0.35, "isotope": "35Cl", "quadrupole_coupling_size_MHz": 16.1, "highest_NQR_line_MHz": 8.19}, "Cl2": {"Vzz_1e21_V_per_m2": 23.3, "asymmetry": 0.09, "isotope": "35Cl", "quadrupole_coupling_size_MHz": 46.1, "highest_NQR_line_MHz": 23.1}}}, "structure": {"cell": {"a": 14.286, "b": 12.387, "c": 9.171, "beta": 102.95}, "sites": [["Os", "4e", 0, 0.1995, 0.25], ["C", "8f", 0.0909, 0.389, 0.9515], ["C", "8f", 0.1263, 0.3321, 0.8467], ["C", "8f", 0.1521, 0.4502, 0.0644], ["C", "8f", 0.2123, 0.2065, 0.2298], ["C", "8f", 0.2144, 0.1011, 0.0317], ["C", "8f", 0.2256, 0.3375, 0.8539], ["C", "8f", 0.2503, 0.0438, 0.9244], ["N", "4e", 0, 0.3314, 0.25], ["N", "8f", 0.1227, 0.1753, 0.1699], ["N", "8f", 0.1238, 0.1119, 0.0501], ["H", "8f", 0.0149, 0.3857, 0.9502], ["H", "8f", 0.0619, 0.0833, 0.9839], ["H", "8f", 0.0804, 0.2832, 0.7618], ["H", "8f", 0.1211, 0.4922, 0.1461], ["H", "8f", 0.2028, -0.001, 0.8371], ["H", "8f", 0.2274, 0.2566, 0.3284], ["Cl", "4e", 0, 0.9898, 0.25], ["Cl", "8f", 0.0936, 0.1763, 0.4948]], "relaxed_in": "r²SCAN+rVV10", "starting_structure": "a measured one from the Crystallography Open Database"}, "ground_state": {"method": "r²SCAN+rVV10", "program": "dft", "energy_above_hull_meV_per_atom": 299, "magnetic_order": "none"}, "notes_on_the_results": {"notes": ["By Löwdin's projections in the DFT code, Os's d orbitals hold 6.16 electrons, and dxy + dx²−y² − (dxz + dyz)/2 − dz² is +0.64, with z along the axis of Vzz. These counts move charge from anions to cations, so they compare only between sites with like neighbours, and to about 0.03 electron. A positive imbalance makes Vzz more positive, but uneven p orbitals, which aren't counted, often outweigh it.", "Where the asymmetry is near 1, Vzz's sign and axis say little.", "The remaining notes are on the crystal's structure and ground state.", "Its volume ends 6% smaller and its cell's b ends 6% shorter than in the measured structure from which it began. The calculation leaves out thermal and zero-point expansion.", "In our tests on crystals of molecules, so narrow a gap in r²SCAN+rVV10 was typically 25 to 40% narrower than HSE06's."]}, "run_times": {"this_property": ["r²SCAN+rVV10 single point with electric field gradients (70 atoms, 50 k-points): 90 s on 4 vCPUs (Intel Xeon).", "r²SCAN+rVV10 single point (70 atoms, 50 k-points): 43 s on 16 vCPUs (AMD EPYC).", "Together these used 17 vCPU-minutes."]}}